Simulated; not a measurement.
{"formula": "Ba2MgWO6", "space_group": "Fm-3m", "property": "Bader charges", "method": {"name": "r²SCAN, with Bader's analysis of the density", "program": "our DFT code", "known_error": "In our tests on over 100 crystals, our DFT code's and VASP's mean charges of an element differed by 0.01 e in the median, and by about 0.3 e at most, in perchlorates, where our DFT code's match a calculation with all the electrons."}, "notes": ["A Bader charge is not an oxidation state: in a salt it's usually smaller, and in an alloy it also counts how the atoms share the space.", "Our own script averages the atoms' charges, and gives any maximum of the density on a bond between two like atoms of a non-metal or metalloid to those atoms.", "The values leave out spin–orbit coupling.", "The remaining notes are on the crystal's structure and ground state.", "In a wide-gap oxide of Ti, V, Nb, Ta, Mo or W, the gap in r²SCAN is typically 0 to 15% below the measured edge of absorption, by our tests."], "values": {"mean_charges_e": {"Ba": 1.59, "Mg": 1.77, "W": 3.1, "O": -1.34}, "mean_basin_volumes_Å3": {"Ba": 21.1, "Mg": 4.8, "W": 8.4, "O": 13.0}}, "structure": {"cell": {"a": 8.113}, "sites": [["Ba", "8c", 0.25, 0.25, 0.25], ["Mg", "4a", 0, 0, 0], ["W", "4b", 0.5, 0.5, 0.5], ["O", "24e", 0.262, 0, 0]], "relaxed_in": "r²SCAN", "starting_structure": "a measured one from the Crystallography Open Database"}, "ground_state": {"method": "r²SCAN", "program": "our DFT code", "energy_above_hull_meV_per_atom": 0, "magnetic_order": "none"}, "run_times": {"this_property": ["Our DFT code, r²SCAN single point with Bader charges (10 atoms, 7×7×7 k-mesh): 6 s on 4 vCPUs (AMD EPYC)."]}}